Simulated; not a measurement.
{"formula": "CaSe", "space_group": "Fm-3m", "property": "point defect", "of": {"defect": "Se vacancy"}, "method": {"name": "DD-RSH-CAM supercell at one k-point, with the atoms held where r²SCAN+rVV10 left them after a search in PBEsol, and corrected for its size", "program": "VASP 6.6.1, with our DFT code for the band gap and the permittivities, and pydefect 0.10.1 for the correction", "known_error": "Seven anion vacancies' levels were 0.2 eV from measured ones on average."}, "notes": ["Charges from +2 to 0 were calculated, in a supercell of 54 atoms whose images lie 12.5 Å apart. There, at one mean-value k-point, away from Γ, VASP relaxed seven defect structures with PBEsol, and then, with r²SCAN+rVV10, the best at each charge that the defect held. A relaxation stops, often at its first step in the second functional, once it is predicted to gain under 4 meV more in the first or 8 meV in the second, and that gain is counted. One that runs out of steps may have up to 50 meV left. The size correction (after Kumagai and Oba) uses a static permittivity of 10.8.", "The remaining notes are on the crystal's structure and ground state.", "The gap in r²SCAN+rVV10 is typically 20 to 30% too narrow, by our tests."], "caution": "Some of these results are doubtful; see the notes after them.", "structure": {"cell": {"a": 5.908}, "sites": [["Ca", "4a", 0, 0, 0], ["Se", "4b", 0.5, 0.5, 0.5]], "relaxed_in": "r²SCAN+rVV10", "starting_structure": "a measured one from the Crystallography Open Database"}, "values": {"host_band_gap_eV": 3.61, "stable_charges": [2, 1, 0], "further_charges_may_be_stable": true, "transition_levels": [{"charges": "+2/+1", "above_valence_band_eV": 1.7, "below_conduction_band_eV": 1.9}, {"charges": "+1/0", "above_valence_band_eV": 2.73, "below_conduction_band_eV": 0.87}]}, "ground_state": {"method": "r²SCAN+rVV10", "program": "our DFT code", "energy_above_hull_meV_per_atom": 0, "magnetic_order": "none"}, "notes_on_the_results": {"notes": ["VASP then ran DD-RSH-CAM on three of the defect's structures and on the perfect cell, with the atoms held. Those are the states that were stable in r²SCAN or might become so, and the hybrid hasn't tested any other charge. The valence-band top is the perfect cell's highest level, moved by r²SCAN's step from its k-point to the true top, and the gap of 3.6 eV is DD-RSH-CAM's by our DFT code. DD-RSH-CAM's share of exact exchange falls from 100% at short range to 20% at long range, which is the inverse of the crystal's electronic permittivity, and is half way between at 0.4 Å.", "As the Fermi level rises through the gap, the defect's charge goes from +2 to +1, then 0. (+2/+1) lies 1.70 eV above the valence-band top and 1.90 eV below the conduction-band bottom. (+1/0) lies 2.73 eV above the valence-band top and 0.87 eV below the conduction-band bottom. No negative state was found to be stable in the gap.", "Counting from the valence-band top, the study from r²SCAN+rVV10's energies, in HSE06's gap of 3.0 eV, has (+2/+1) at 1.19 eV; (+1/0) at 2.31 eV. That puts (+2/+1) 1.77 eV and (+1/0) 0.65 eV below HSE06's conduction-band bottom.", "At a charge of +2, its 6 nearest Ca (at first 2.95 Å away) move about 0.2 Å outwards. At a charge of +1, with one unpaired electron and 67% of the atoms' spin on six Ca and two Se, its 6 nearest Ca (at first 2.95 Å away) move about 0.05 Å outwards. At a charge of 0, its 6 nearest Ca (at first 2.95 Å away) move by under 0.05 Å on average.", "No run was made at a negative charge, since the search stops where PBEsol shows no level of the defect's own for more electrons, so such a state isn't ruled out."]}, "run_times": {"this_property": ["Our DFT code, r²SCAN DFPT permittivity and Born charges with their ground state (2 atoms, 6×6×6 k-mesh, further k-points of its own for the field's response): 8 s on 4 vCPUs (AMD EPYC).", "Our DFT code, RPA@r²SCAN dielectric matrix at one q-point with its ground state (2 atoms, 2×2×2 k-mesh, 463 empty bands, 150 eV screening cutoff): 4 s on 4 vCPUs (AMD EPYC).", "Our DFT code, DD-RSH-CAM single point (2 atoms, 6×6×6 k-mesh): 7 s on 16 vCPUs (AMD EPYC).", "Our DFT code, r²SCAN single point, 2 runs (2 atoms): 4 s (6×6×6 k-mesh) and 4 s (9×9×9 k-mesh) on 4 vCPUs (AMD EPYC).", "Our DFT code, r²SCAN single point with band energies, 2 runs (2 atoms, 6×6×6 k-mesh): 4 s (bands at 46 k-points) and 4 s (bands at 6 k-points) on 4 vCPUs (AMD EPYC).", "Our DFT code, HSE06 single point (2 atoms, 6×6×6 k-mesh): 4 s on 16 vCPUs (AMD EPYC).", "Our DFT code, r²SCAN single point with band energies (2 atoms, 7×7×7 k-mesh, bands at 4 k-points): 4 s on 4 vCPUs (AMD EPYC).", "Our DFT code, r²SCAN DFPT Γ-point phonons, permittivity and Born charges with their ground state (2 atoms, 6×6×6 k-mesh, further k-points of its own for the field's response): 11 s on 4 vCPUs (AMD EPYC).", "pydefect, finite-size charge corrections, 8 runs: 2 to 3 s each on 4 vCPUs (AMD EPYC), summing to 23 s.", "Its runs, timed or not, include those on the perfect crystal, and the semilocal search for the defect's structures."]}}